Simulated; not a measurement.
{"formula": "Zn(NO3)2", "space_group": "R-3", "property": "band gap under pressure", "method": {"name": "r²SCAN, from cells of slightly less and more volume with the shape and atoms relaxed, at 0 K", "program": "dft", "known_error": "In our tests of r²SCAN on nine mostly stiff crystals without moments, the gap's dE/d ln V was on average 1.0 eV from the measured one and its dE/dP 7 meV per GPa, though a soft crystal's error per GPa can be many times that."}, "notes": ["The remaining notes are on the crystal's structure and ground state.", "The gap in r²SCAN is typically 20 to 30% too narrow, by our tests."], "caution": "Some of these results are doubtful; see the notes after them.", "values": {"gap_slope_with_pressure_meV_per_GPa": -31.5, "gap_slope_with_log_volume_eV": 1.4, "least_direct_gap_slope_with_log_volume_eV": 0.47, "hydrostatic_bulk_modulus_GPa": 44.5}, "structure": {"cell": {"a": 10.478, "c": 12.803}, "sites": [["Zn", "3a", 0, 0, 0], ["Zn", "9e", 0.5, 0, 0], ["N", "6c", 0, 0, 0.335], ["N", "18f", 0.0447, 0.2748, 0.1171], ["O", "18f", 0.0085, 0.8854, 0.6649], ["O", "18f", 0.014, 0.6373, 0.6198], ["O", "18f", 0.0322, 0.6043, 0.1427], ["O", "18f", 0.0685, 0.1692, 0.1146]], "relaxed_in": "r²SCAN", "starting_structure": "a guess, made by putting other elements into another crystal's structure, and relaxing or resizing it with learned potentials"}, "ground_state": {"method": "r²SCAN", "program": "dft", "energy_above_hull_meV_per_atom": 0, "band_gap_eV": 3.8, "magnetic_order": "none"}, "notes_on_the_results": {"notes": ["With 2% less and more volume (steps of 0.02 in ln V), and the shape and atoms relaxed, the pressure changes by +0.93 and −0.85 GPa, which is a bulk modulus of 44.5 GPa. Each 1% of volume changes a by 0.38% and c by 0.25%.", "The r²SCAN gap changes by −28 meV when squeezed and by +28 meV when stretched, so dE/d ln V is 1.40 eV and dE/dP is −31.5 meV per GPa.", "The least direct gap changes by −10 meV when squeezed and by +9 meV when stretched, so its dE/d ln V is 0.47 eV and its dE/dP is −10.5 meV per GPa.", "A slope of under 1 eV in the volume is within the method's error, so even its sign is unsure."]}, "run_times": {"this_property": ["r²SCAN relaxation in a fixed cell, 5 runs (36 atoms, 108 k-points): from 14 s (2 steps) to 44 s (5 steps) on 16 vCPUs, summing to 1.9 min.", "r²SCAN single point with band energies, 3 runs (36 atoms, 3×3×3 k-mesh, bands at 30 k-points): 9 to 12 s each on 16 vCPUs (AMD EPYC), summing to 31 s.", "Together these used 38 vCPU-minutes."]}}